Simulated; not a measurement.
{"series": "The Σ3 (110) twist boundary in rock salt crystals", "what_changes": "the crystal", "about": "These values are gathered from the members' own records, and the series may have further members that aren't given here. A pair of members is compared in the methods that have both. The methods disagree on it if two put it in opposite orders, each by more than any stated margin, and it's otherwise too close to tell if one is within that margin. Signs are counted likewise. A percentage is null where the mean size is within the margin. Agreement between methods doesn't show that they're right.", "quantities": [{"quantity": "the boundary's energy, in J/m²", "methods_and_checks": [{"for": ["HfN", "TaC", "TiN", "ZrN"], "about": "DFT at 0 K in the DFT code, on the lowest form that a search with potentials found, but for any that was set aside. r²SCAN relaxed it, and PBEsol and RPBE are single points, scaled to their own bulk volumes. The boundary has the crystal's own composition. The parted faces keep the boundary's repeat, with no larger reconstruction, and may keep part of the boundary. A larger repeat or a further search may find a weaker cut. Our energies of conducting compounds' boundaries have no lab check, as we found no usable measurement."}, {"for": ["MgO"], "about": "DFT at 0 K in the DFT code, on the lowest form that a search with potentials found, but for any that was set aside. r²SCAN relaxed it, and HSE06 and PBEsol are single points, scaled to their own bulk volumes. The boundary has the crystal's own composition. The parted faces keep the boundary's repeat, or a small multiple of it, with no larger reconstruction, and may keep part of the boundary. A larger repeat or a further search may find a weaker cut. Too few measurements could be compared to pass or fail our energies of oxides' boundaries. The mean error of r²SCAN was 0.83 J/m² for 2 loosely measured polycrystals, MgO and Al₂O₃ (45% of their size). Two or three ordered boundaries stood for each."}, {"for": ["TiC"], "about": "DFT at 0 K in the DFT code, on the lowest form that a search with potentials found, but for any that was set aside. r²SCAN relaxed it, and PBEsol and RPBE are single points, scaled to their own bulk volumes. The boundary has the crystal's own composition. The parted faces keep the boundary's repeat, or a small multiple of it, with no larger reconstruction, and may keep part of the boundary. A larger repeat or a further search may find a weaker cut. Our energies of conducting compounds' boundaries have no lab check, as we found no usable measurement."}], "members": [{"member": "HfN", "r²SCAN": 1.79, "PBEsol": 2.241, "RPBE": 1.528}, {"member": "MgO", "r²SCAN": 2.531, "HSE06": 2.432, "PBEsol": 2.394}, {"member": "TaC", "r²SCAN": 2.776, "PBEsol": 2.929, "RPBE": 2.543}, {"member": "TiC", "r²SCAN": 2.866, "PBEsol": 2.517, "RPBE": 2.403}, {"member": "TiN", "r²SCAN": 2.566, "PBEsol": 2.748, "RPBE": 2.1}, {"member": "ZrN", "r²SCAN": 2.279, "PBEsol": 2.624, "RPBE": 1.999}], "agreement": {"margin": 0.02, "all methods": {"on_each_member's_sign": {"agree": 6, "disagree": 0}, "on_each_pair's_order": {"agree": 11, "disagree": 4}}, "PBEsol against r²SCAN": {"on_each_member's_sign": {"agree": 6, "disagree": 0}, "on_each_pair's_order": {"agree": 11, "disagree": 4}, "mean_difference": 0.108, "mean_absolute_difference_as_percent_of_the_mean_size": 10.9, "mean_absolute_difference_in_changes_between_members_as_percent_of_their_mean_size": 79.3}, "RPBE against r²SCAN": {"on_each_member's_sign": {"agree": 5, "disagree": 0}, "on_each_pair's_order": {"agree": 9, "disagree": 1}, "mean_difference": -0.341, "mean_absolute_difference_as_percent_of_the_mean_size": 13.9, "mean_absolute_difference_in_changes_between_members_as_percent_of_their_mean_size": 25.2}}}, {"quantity": "the work of separation, in J/m²", "methods_and_checks": [{"for": ["HfN", "TaC", "TiN", "ZrN"], "about": "DFT at 0 K in the DFT code, on the lowest form that a search with potentials found, but for any that was set aside. r²SCAN relaxed it, and PBEsol and RPBE are single points, scaled to their own bulk volumes. The boundary has the crystal's own composition. The parted faces keep the boundary's repeat, with no larger reconstruction, and may keep part of the boundary. A larger repeat or a further search may find a weaker cut. Our energies of conducting compounds' boundaries have no lab check, as we found no usable measurement."}, {"for": ["MgO"], "about": "DFT at 0 K in the DFT code, on the lowest form that a search with potentials found, but for any that was set aside. r²SCAN relaxed it, and HSE06 and PBEsol are single points, scaled to their own bulk volumes. The boundary has the crystal's own composition. The parted faces keep the boundary's repeat, or a small multiple of it, with no larger reconstruction, and may keep part of the boundary. A larger repeat or a further search may find a weaker cut. Too few measurements could be compared to pass or fail our energies of oxides' boundaries. The mean error of r²SCAN was 0.83 J/m² for 2 loosely measured polycrystals, MgO and Al₂O₃ (45% of their size). Two or three ordered boundaries stood for each."}, {"for": ["TiC"], "about": "DFT at 0 K in the DFT code, on the lowest form that a search with potentials found, but for any that was set aside. r²SCAN relaxed it, and PBEsol and RPBE are single points, scaled to their own bulk volumes. The boundary has the crystal's own composition. The parted faces keep the boundary's repeat, or a small multiple of it, with no larger reconstruction, and may keep part of the boundary. A larger repeat or a further search may find a weaker cut. Our energies of conducting compounds' boundaries have no lab check, as we found no usable measurement."}], "members": [{"member": "HfN", "r²SCAN": 3.3, "PBEsol": 3.38, "RPBE": 2.64}, {"member": "MgO", "r²SCAN": 1.66, "HSE06": 1.48, "PBEsol": 1.54}, {"member": "TaC", "r²SCAN": 3.56, "PBEsol": 3.94, "RPBE": 2.93}, {"member": "TiC", "r²SCAN": 3.6, "PBEsol": 4.14, "RPBE": 2.94}, {"member": "TiN", "r²SCAN": 3.19, "PBEsol": 3.26, "RPBE": 2.45}, {"member": "ZrN", "r²SCAN": 2.92, "PBEsol": 3.02, "RPBE": 2.33}], "agreement": {"margin": 0.04, "all methods": {"on_each_member's_sign": {"agree": 6, "disagree": 0}, "on_each_pair's_order": {"agree": 14, "disagree": 0, "too_close_to_tell": 1}}, "PBEsol against r²SCAN": {"on_each_member's_sign": {"agree": 6, "disagree": 0}, "on_each_pair's_order": {"agree": 14, "disagree": 0, "too_close_to_tell": 1}, "mean_difference": 0.175, "mean_absolute_difference_as_percent_of_the_mean_size": 7.1, "mean_absolute_difference_in_changes_between_members_as_percent_of_their_mean_size": 36.2}, "RPBE against r²SCAN": {"on_each_member's_sign": {"agree": 5, "disagree": 0}, "on_each_pair's_order": {"agree": 9, "disagree": 0, "too_close_to_tell": 1}, "mean_difference": -0.656, "mean_absolute_difference_as_percent_of_the_mean_size": 19.8, "mean_absolute_difference_in_changes_between_members_as_percent_of_their_mean_size": 19.1}}}, {"quantity": "the excess volume, in Å³/Å²", "methods_and_checks": [{"for": ["HfN", "TaC", "TiN", "ZrN"], "about": "DFT at 0 K in the DFT code, on the lowest form that a search with potentials found, but for any that was set aside. r²SCAN relaxed it, and PBEsol and RPBE are single points, scaled to their own bulk volumes. The boundary has the crystal's own composition. The parted faces keep the boundary's repeat, with no larger reconstruction, and may keep part of the boundary. A larger repeat or a further search may find a weaker cut. Our energies of conducting compounds' boundaries have no lab check, as we found no usable measurement."}, {"for": ["MgO"], "about": "DFT at 0 K in the DFT code, on the lowest form that a search with potentials found, but for any that was set aside. r²SCAN relaxed it, and HSE06 and PBEsol are single points, scaled to their own bulk volumes. The boundary has the crystal's own composition. The parted faces keep the boundary's repeat, or a small multiple of it, with no larger reconstruction, and may keep part of the boundary. A larger repeat or a further search may find a weaker cut. Too few measurements could be compared to pass or fail our energies of oxides' boundaries. The mean error of r²SCAN was 0.83 J/m² for 2 loosely measured polycrystals, MgO and Al₂O₃ (45% of their size). Two or three ordered boundaries stood for each."}, {"for": ["TiC"], "about": "DFT at 0 K in the DFT code, on the lowest form that a search with potentials found, but for any that was set aside. r²SCAN relaxed it, and PBEsol and RPBE are single points, scaled to their own bulk volumes. The boundary has the crystal's own composition. The parted faces keep the boundary's repeat, or a small multiple of it, with no larger reconstruction, and may keep part of the boundary. A larger repeat or a further search may find a weaker cut. Our energies of conducting compounds' boundaries have no lab check, as we found no usable measurement."}], "members": [{"member": "HfN", "r²SCAN": 0.95}, {"member": "MgO", "r²SCAN": 0.97}, {"member": "TaC", "r²SCAN": 0.55}, {"member": "TiC", "r²SCAN": 0.15}, {"member": "TiN", "r²SCAN": 0.82}, {"member": "ZrN", "r²SCAN": 0.91}]}]}